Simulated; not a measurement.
{"formula": "Mn2B", "space_group": "I4/mcm", "property": "relaxed structure and ground state", "method": {"name": "revPBE", "program": "dft", "in_general": "The crystal is relaxed with density functional theory in a plane-wave PAW code, using revPBE, a GGA functional, with spin. DFT starts from a learned potential's guess (PET-MAD or PET-OMat) where that lies near the starting structure, and from the starting structure too where the guess goes far. A few collinear magnetic orders are tried wherever a moment survives, and the relaxation keeps the starting symmetry unless such an order lowers it. All this is at 0 K, for perfectly ordered crystals, without zero-point energy, spin–orbit coupling, a Hubbard U or long-range dispersion forces."}, "values": {"volume_Å3_per_atom": 9.05, "density_g_per_cm3": 7.38, "formation_energy_eV_per_atom": -0.39, "band_gap_eV": 0.0, "magnetic_order": "antiferromagnetic", "net_spin_moment_μB_per_formula_unit": 0.0, "largest_atomic_spin_moment_μB": 1.52}, "structure": {"cell": {"a": 5.092, "c": 4.189}, "sites": [["Mn", "8h", 0.161, 0.661, 0], ["B", "4a", 0, 0, 0.25]], "relaxed_in": "revPBE", "starting_structure": "a measured one from the Crystallography Open Database", "before_relaxation": {"space_group": "I4/mcm", "cell": {"a": 5.148, "c": 4.208}, "sites": [["Mn", "8h", 0.163, 0.663, 0], ["B", "4a", 0, 0, 0.25]]}}, "measured": ["Measured at an unlisted temperature: a = 5.148 Å and c = 4.208 Å (Acta Chemica Scandinavica, 1950; COD 1511237). The relaxed volume is 2.6% smaller. In the measured cell, the relaxed fractional coordinates put every atom within 0.02 Å of its measured place."], "notes_on_the_results": {"notes": ["Relaxed Mn₂B: space group I4/mcm, 6 atoms in the primitive cell, 9.05 Å³ per atom, 7.38 g/cm³", "Neighbours: Mn has 4 B at 2.18 Å and 11 Mn at 2.32 to 2.70 Å. B has 2 B at 2.09 Å and 8 Mn at 2.18 Å.", "Formation energy: −0.390 eV per atom, from α-Mn (space group I-43m, taken as ferrimagnetic, unlike the real metal) and α-rhombohedral B (space group R-3m).", "Magnetism: antiferromagnetic, with no net moment. Spins are opposed in all of the Mn–Mn pairs at 2.32 Å and in all at 2.46 Å. The spins form alternating (110) layers, 1.3 to 2.3 Å apart. The moments within atomic spheres, whose radii are about 0.4 of each atom's shortest bond and so grow with it, are Mn ±1.52 and 0.00 μB.", "This is the lowest state found from 17 collinear starts. On the structure relaxed from parallel spins, rougher runs with fewer k-points give the states these energies in meV per magnetic atom, by the share of Mn–Mn pairs that are opposed: this order (all at 2.29 Å and all at 2.44 Å), −38; all at 2.29 Å, all at 2.44 Å and half at 2.62 Å, −32; none at 2.29 Å, none at 2.44 Å and all at 2.62 Å (0.5 μB on Mn), −6.2; all at 2.29 Å, none at 2.44 Å and half at 2.62 Å (0.5 μB on Mn), −4.0; no moments, 0. With each relaxed and with the full k-points, this state lies 47 meV per magnetic atom below the state without moments. The list leaves out further states, from −0.8 up. The atoms that count as magnetic here are half of the Mn.", "This order strains the crystal by up to 0.4%, which is averaged out in the structure above.", "Band gap (revPBE): none, so it is a metal. The density of states at the Fermi level, averaged over about 0.1 eV, is 0.58 per eV per atom."]}, "run_times": {"this_calculation": ["revPBE single point, 25 runs: from 3 s (6 atoms, 9×9×9 k-mesh, light settings) to 22 s (6 atoms, 12×12×12 k-mesh, spin-polarised) on 4 vCPUs, summing to 3.4 min.", "revPBE relaxation, 5 runs (6 atoms, 9×9×9 k-mesh): from 6 s (7 steps) to 16 s (spin-polarised, 8 steps) on 4 vCPUs (AMD EPYC), summing to 60 s.", "revPBE relaxation, 2 runs (6 atoms, 9×9×9 k-mesh, spin-polarised): 6 s (8 steps) and 6 s (6 steps) on 16 vCPUs (AMD EPYC).", "revPBE single point with band energies (6 atoms, 12×12×12 k-mesh, bands at 621 k-points, spin-polarised): 23 s on 16 vCPUs (AMD EPYC).", "Together these used 27 vCPU-minutes."]}}